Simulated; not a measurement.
{"series": "GaN with 2n Ca on cation sites and n Ta on cation sites, in a cell of 48 formula units, stress-free", "what_changes": "the number n", "about": "These values are gathered from the members' own records, and the series may have further members that aren't given here. A pair of members is compared in the methods that have both. The methods disagree on it if two put it in opposite orders, each by more than any stated margin, and it's otherwise too close to tell if one is within that margin. Signs are counted likewise. A percentage is null where the mean size is within the margin. Agreement between methods doesn't show that they're right.", "quantities": [{"quantity": "the rock salt phase's energy over the wurtzite phase's, in meV per formula unit", "methods_and_checks": ["DFT, from structures that the learned potential PET-MAD proposed. Each semilocal functional has its own relaxations, and any other method is a single point on those of r²SCAN+rVV10. Rock salt's cations are always quasi-random. The nearest checks against measurements follow, for r²SCAN+rVV10. The dopant's share past which rock salt is lower than wurtzite, against where it first appears in films: 33% off on 4 values (mark 25%). This missed our marks. It's 49% against 35 to 40% in AlScN, 37% against 58% in ZnMgO, and 19% against 30% in AlCrN."], "members": [{"member": "n = 0 (Ga48N48)", "r²SCAN+rVV10": 891.3, "r²SCAN": 947.1, "PBEsol": 860.5, "LDA": 880.6, "HSE06": 955.1, "RPA@r²SCAN": 882.7}, {"member": "n = 1 (Ga45Ca2TaN48)", "r²SCAN+rVV10": 766.6, "r²SCAN": 822.3, "PBEsol": 733.1, "LDA": 746.8, "HSE06": 832.4}, {"member": "n = 2 (Ga42Ca4Ta2N48)", "note": "Its own record lists a doubt. In r²SCAN, the rock salt phase distorted past our own limit of 0.40 Å rms.", "r²SCAN+rVV10": 680.1, "PBEsol": 643.7, "LDA": 652.3, "HSE06": 747.3}, {"member": "n = 4 (Ga36Ca8Ta4N48)", "r²SCAN+rVV10": 455.3, "r²SCAN": 494.8, "PBEsol": 428.6, "LDA": 431.0, "HSE06": 509.3}, {"member": "n = 6 (Ga30Ca12Ta6N48)", "note": "Its own record lists a doubt. In r²SCAN, the rock salt phase distorted past our own limit of 0.40 Å rms.", "r²SCAN+rVV10": 261.8, "PBEsol": 245.6, "LDA": 237.4, "HSE06": 315.2}, {"member": "n = 8 (Ga24Ca16Ta8N48)", "note": "Its own record lists a doubt. In r²SCAN, the rock salt phase distorted past our own limit of 0.40 Å rms.", "r²SCAN+rVV10": 93.7, "PBEsol": 85.9, "LDA": 76.2, "HSE06": 148.7}], "agreement": {"margin": 2.0, "all methods": {"on_each_member's_sign": {"agree": 6, "disagree": 0}, "on_each_pair's_order": {"agree": 15, "disagree": 0}}, "PBEsol against r²SCAN+rVV10": {"on_each_member's_sign": {"agree": 6, "disagree": 0}, "on_each_pair's_order": {"agree": 15, "disagree": 0}, "mean_difference": -25.2, "mean_absolute_difference_as_percent_of_the_mean_size": 4.8, "mean_absolute_difference_in_changes_between_members_as_percent_of_their_mean_size": 3.5}, "LDA against r²SCAN+rVV10": {"on_each_member's_sign": {"agree": 6, "disagree": 0}, "on_each_pair's_order": {"agree": 15, "disagree": 0}, "mean_difference": -20.8, "mean_absolute_difference_as_percent_of_the_mean_size": 4.0, "mean_absolute_difference_in_changes_between_members_as_percent_of_their_mean_size": 1.9}, "HSE06 against r²SCAN+rVV10": {"on_each_member's_sign": {"agree": 6, "disagree": 0}, "on_each_pair's_order": {"agree": 15, "disagree": 0}, "mean_difference": 59.9, "mean_absolute_difference_as_percent_of_the_mean_size": 11.4, "mean_absolute_difference_in_changes_between_members_as_percent_of_their_mean_size": 2.0}, "r²SCAN against r²SCAN+rVV10": {"on_each_member's_sign": {"agree": 3, "disagree": 0}, "on_each_pair's_order": {"agree": 3, "disagree": 0}, "mean_difference": 50.3, "mean_absolute_difference_as_percent_of_the_mean_size": 7.1, "mean_absolute_difference_in_changes_between_members_as_percent_of_their_mean_size": 3.7}}}, {"quantity": "the wurtzite phase's gap, in eV", "methods_and_checks": ["DFT, from structures that the learned potential PET-MAD proposed. Each semilocal functional has its own relaxations, and any other method is a single point on those of r²SCAN+rVV10. The gap counts a defect's level. The nearest checks against measurements follow. The HSE06 gap, against AlScN, AlBN, AlYN and ZnMgO films: 12% off on 13 values (mark 10%); the changes are 39% off; 7 of 8 go the right way. This missed our marks."], "members": [{"member": "n = 0 (Ga48N48)", "r²SCAN+rVV10": 2.37, "r²SCAN": 2.36, "PBEsol": 1.89, "LDA": 2.13, "HSE06": 3.26, "G₀W₀@r²SCAN": 3.6}, {"member": "n = 1 (Ga45Ca2TaN48)", "r²SCAN+rVV10": 2.16, "r²SCAN": 2.15, "PBEsol": 1.69, "LDA": 1.91, "HSE06": 3.09}, {"member": "n = 2 (Ga42Ca4Ta2N48)", "r²SCAN+rVV10": 1.91, "r²SCAN": 1.91, "PBEsol": 1.48, "LDA": 1.67, "HSE06": 2.81}, {"member": "n = 4 (Ga36Ca8Ta4N48)", "r²SCAN+rVV10": 1.68, "r²SCAN": 1.69, "PBEsol": 1.28, "LDA": 1.43, "HSE06": 2.55}, {"member": "n = 6 (Ga30Ca12Ta6N48)", "r²SCAN+rVV10": 1.51, "r²SCAN": 1.52, "PBEsol": 1.14, "LDA": 1.29, "HSE06": 2.34}, {"member": "n = 8 (Ga24Ca16Ta8N48)", "r²SCAN+rVV10": 1.31, "r²SCAN": 1.29, "PBEsol": 0.98, "LDA": 1.36, "HSE06": 2.05}], "agreement": {"margin": 0.03, "all methods": {"on_each_member's_sign": {"agree": 6, "disagree": 0}, "on_each_pair's_order": {"agree": 14, "disagree": 1}}, "r²SCAN against r²SCAN+rVV10": {"on_each_member's_sign": {"agree": 6, "disagree": 0}, "on_each_pair's_order": {"agree": 15, "disagree": 0}, "mean_difference": -0.00333, "mean_absolute_difference_as_percent_of_the_mean_size": 0.5, "mean_absolute_difference_in_changes_between_members_as_percent_of_their_mean_size": 2.9}, "PBEsol against r²SCAN+rVV10": {"on_each_member's_sign": {"agree": 6, "disagree": 0}, "on_each_pair's_order": {"agree": 15, "disagree": 0}, "mean_difference": -0.413, "mean_absolute_difference_as_percent_of_the_mean_size": 22.7, "mean_absolute_difference_in_changes_between_members_as_percent_of_their_mean_size": 14.4}, "LDA against r²SCAN+rVV10": {"on_each_member's_sign": {"agree": 6, "disagree": 0}, "on_each_pair's_order": {"agree": 14, "disagree": 1}, "mean_difference": -0.192, "mean_absolute_difference_as_percent_of_the_mean_size": 11.4, "mean_absolute_difference_in_changes_between_members_as_percent_of_their_mean_size": 21.3}, "HSE06 against r²SCAN+rVV10": {"on_each_member's_sign": {"agree": 6, "disagree": 0}, "on_each_pair's_order": {"agree": 15, "disagree": 0}, "mean_difference": 0.86, "mean_absolute_difference_as_percent_of_the_mean_size": 47.2, "mean_absolute_difference_in_changes_between_members_as_percent_of_their_mean_size": 15.8}}}, {"quantity": "the barrier to uniform reversal by the layered hexagonal structure, in meV per formula unit", "methods_and_checks": ["DFT, from structures that the learned potential PET-MAD proposed. Each semilocal functional has its own relaxations, and any other method is a single point on those of r²SCAN+rVV10. A barrier is its top over the starting state, so it leaves out the larger climb from any lower structure on the way. Barriers have no measured values. The nearest checks against measurements follow, for r²SCAN+rVV10. The steepest slope of a uniform reversal's energy against its polarisation, in stress-free cells, against alloy films' coercive fields: 4.0 times as large on 9 values (mark 50%). This missed our marks. In clamped AlScN it's 6 times. Films switch by nuclei and moving walls. That slope's relative changes, against those of coercive fields: the changes are 39% off; 12 of 14 go the right way. This met our marks."], "members": [{"member": "n = 0 (Ga48N48)", "r²SCAN+rVV10": 490.2, "r²SCAN": 495.4, "PBEsol": 468.1, "LDA": 487.0, "HSE06": 489.7, "RPA@r²SCAN": 488.3}, {"member": "n = 1 (Ga45Ca2TaN48)", "r²SCAN+rVV10": 425.3, "r²SCAN": 432.5, "PBEsol": 402.6, "LDA": 416.8, "HSE06": 428.6}, {"member": "n = 2 (Ga42Ca4Ta2N48)", "r²SCAN+rVV10": 374.4, "r²SCAN": 382.5, "PBEsol": 351.8, "LDA": 362.8, "HSE06": 379.7}, {"member": "n = 4 (Ga36Ca8Ta4N48)", "r²SCAN+rVV10": 321.7, "r²SCAN": 332.4, "PBEsol": 295.7, "LDA": 299.3, "HSE06": 333.4}, {"member": "n = 6 (Ga30Ca12Ta6N48)", "r²SCAN+rVV10": 215.6, "r²SCAN": 230.4, "PBEsol": 194.1, "LDA": 187.3, "HSE06": 232.9}, {"member": "n = 8 (Ga24Ca16Ta8N48)", "r²SCAN+rVV10": 109.9, "r²SCAN": 123.4, "PBEsol": 92.0, "LDA": 91.0, "HSE06": 121.8}], "agreement": {"margin": 2.0, "all methods": {"on_each_member's_sign": {"agree": 6, "disagree": 0}, "on_each_pair's_order": {"agree": 15, "disagree": 0}}, "r²SCAN against r²SCAN+rVV10": {"on_each_member's_sign": {"agree": 6, "disagree": 0}, "on_each_pair's_order": {"agree": 15, "disagree": 0}, "mean_difference": 9.92, "mean_absolute_difference_as_percent_of_the_mean_size": 3.1, "mean_absolute_difference_in_changes_between_members_as_percent_of_their_mean_size": 2.7}, "PBEsol against r²SCAN+rVV10": {"on_each_member's_sign": {"agree": 6, "disagree": 0}, "on_each_pair's_order": {"agree": 15, "disagree": 0}, "mean_difference": -22.1, "mean_absolute_difference_as_percent_of_the_mean_size": 6.9, "mean_absolute_difference_in_changes_between_members_as_percent_of_their_mean_size": 1.7}, "LDA against r²SCAN+rVV10": {"on_each_member's_sign": {"agree": 6, "disagree": 0}, "on_each_pair's_order": {"agree": 15, "disagree": 0}, "mean_difference": -15.5, "mean_absolute_difference_as_percent_of_the_mean_size": 4.8, "mean_absolute_difference_in_changes_between_members_as_percent_of_their_mean_size": 6.8}, "HSE06 against r²SCAN+rVV10": {"on_each_member's_sign": {"agree": 6, "disagree": 0}, "on_each_pair's_order": {"agree": 15, "disagree": 0}, "mean_difference": 8.17, "mean_absolute_difference_as_percent_of_the_mean_size": 2.6, "mean_absolute_difference_in_changes_between_members_as_percent_of_their_mean_size": 4.7}}}, {"quantity": "the barrier on the lowest free path found, in meV per formula unit", "methods_and_checks": ["DFT, from structures that the learned potential PET-MAD proposed. Each semilocal functional has its own relaxations, and any other method is a single point on those of r²SCAN+rVV10. A barrier is its top over the starting state, so it leaves out the larger climb from any lower structure on the way. On a free path the rows of atoms needn't reverse in step, so its barrier depends on the cell's size. The main method is r²SCAN+rVV10. The other methods have only the saddle that is highest in the main one. Barriers have no measured values. The nearest checks against measurements follow, for r²SCAN+rVV10. The steepest slope of a uniform reversal's energy against its polarisation, in stress-free cells, against alloy films' coercive fields: 4.0 times as large on 9 values (mark 50%). This missed our marks. In clamped AlScN it's 6 times. Films switch by nuclei and moving walls. That slope's relative changes, against those of coercive fields: the changes are 39% off; 12 of 14 go the right way. This met our marks."], "members": [{"member": "n = 0 (Ga48N48)", "r²SCAN+rVV10": 126.2, "r²SCAN": 120.0, "PBEsol": 118.5, "LDA": 126.6, "HSE06": 116.4}, {"member": "n = 1 (Ga45Ca2TaN48)", "r²SCAN+rVV10": 112.7, "r²SCAN": 106.3, "PBEsol": 105.2, "LDA": 113.0, "HSE06": 102.6}, {"member": "n = 2 (Ga42Ca4Ta2N48)", "r²SCAN+rVV10": 96.1, "r²SCAN": 90.9, "PBEsol": 90.4, "LDA": 96.7, "HSE06": 88.7}, {"member": "n = 4 (Ga36Ca8Ta4N48)", "r²SCAN+rVV10": 83.6, "r²SCAN": 79.3, "PBEsol": 78.0, "LDA": 83.5, "HSE06": 78.3}, {"member": "n = 6 (Ga30Ca12Ta6N48)", "r²SCAN+rVV10": 54.9, "r²SCAN": 52.2, "PBEsol": 52.5, "LDA": 54.9, "HSE06": 50.9}, {"member": "n = 8 (Ga24Ca16Ta8N48)", "r²SCAN+rVV10": 31.7, "r²SCAN": 31.0, "PBEsol": 26.6, "LDA": 36.8, "HSE06": 27.6}], "agreement": {"margin": 2.0, "all methods": {"on_each_member's_sign": {"agree": 6, "disagree": 0}, "on_each_pair's_order": {"agree": 15, "disagree": 0}}, "r²SCAN against r²SCAN+rVV10": {"on_each_member's_sign": {"agree": 6, "disagree": 0}, "on_each_pair's_order": {"agree": 15, "disagree": 0}, "mean_difference": -4.25, "mean_absolute_difference_as_percent_of_the_mean_size": 5.0, "mean_absolute_difference_in_changes_between_members_as_percent_of_their_mean_size": 6.1}, "PBEsol against r²SCAN+rVV10": {"on_each_member's_sign": {"agree": 6, "disagree": 0}, "on_each_pair's_order": {"agree": 15, "disagree": 0}, "mean_difference": -5.67, "mean_absolute_difference_as_percent_of_the_mean_size": 6.7, "mean_absolute_difference_in_changes_between_members_as_percent_of_their_mean_size": 5.1}, "LDA against r²SCAN+rVV10": {"on_each_member's_sign": {"agree": 6, "disagree": 0}, "on_each_pair's_order": {"agree": 15, "disagree": 0}, "mean_difference": 1.05, "mean_absolute_difference_as_percent_of_the_mean_size": 1.3, "mean_absolute_difference_in_changes_between_members_as_percent_of_their_mean_size": 4.2}, "HSE06 against r²SCAN+rVV10": {"on_each_member's_sign": {"agree": 6, "disagree": 0}, "on_each_pair's_order": {"agree": 15, "disagree": 0}, "mean_difference": -6.78, "mean_absolute_difference_as_percent_of_the_mean_size": 8.1, "mean_absolute_difference_in_changes_between_members_as_percent_of_their_mean_size": 7.5}}}, {"quantity": "the polarisation that reverses by the layered hexagonal structure, in μC/cm²", "methods_and_checks": ["DFT, from structures that the learned potential PET-MAD proposed. Each semilocal functional has its own relaxations, and any other method is a single point on those of r²SCAN+rVV10. The nearest checks against measurements follow, for r²SCAN+rVV10. The polarisation, against the remanent one of AlScN, AlBN, AlYN, AlGdN, GaScN and ZnMgO films: 7% off on 15 values (mark 10%); the changes are 37% off; 6 of 6 go the right way. This met our marks."], "members": [{"member": "n = 0 (Ga48N48)", "r²SCAN+rVV10": 134.2, "r²SCAN": 133.5, "PBEsol": 133.7, "LDA": 136.6}, {"member": "n = 1 (Ga45Ca2TaN48)", "r²SCAN+rVV10": 130.9, "r²SCAN": 130.3, "PBEsol": 130.6, "LDA": 133.3}, {"member": "n = 2 (Ga42Ca4Ta2N48)", "r²SCAN+rVV10": 126.7, "r²SCAN": 126.2, "PBEsol": 126.5, "LDA": 129.1}, {"member": "n = 4 (Ga36Ca8Ta4N48)", "r²SCAN+rVV10": 122.9, "r²SCAN": 122.5, "PBEsol": 122.7, "LDA": 125.0}, {"member": "n = 6 (Ga30Ca12Ta6N48)", "r²SCAN+rVV10": 117.3, "r²SCAN": 116.7, "PBEsol": 116.9, "LDA": 119.0}, {"member": "n = 8 (Ga24Ca16Ta8N48)", "r²SCAN+rVV10": 108.0, "r²SCAN": 108.1, "PBEsol": 108.3, "LDA": 111.2}], "agreement": {"margin": 0.3, "all methods": {"on_each_member's_sign": {"agree": 6, "disagree": 0}, "on_each_pair's_order": {"agree": 15, "disagree": 0}}, "r²SCAN against r²SCAN+rVV10": {"on_each_member's_sign": {"agree": 6, "disagree": 0}, "on_each_pair's_order": {"agree": 15, "disagree": 0}, "mean_difference": -0.45, "mean_absolute_difference_as_percent_of_the_mean_size": 0.4, "mean_absolute_difference_in_changes_between_members_as_percent_of_their_mean_size": 2.7}, "PBEsol against r²SCAN+rVV10": {"on_each_member's_sign": {"agree": 6, "disagree": 0}, "on_each_pair's_order": {"agree": 15, "disagree": 0}, "mean_difference": -0.217, "mean_absolute_difference_as_percent_of_the_mean_size": 0.3, "mean_absolute_difference_in_changes_between_members_as_percent_of_their_mean_size": 2.7}, "LDA against r²SCAN+rVV10": {"on_each_member's_sign": {"agree": 6, "disagree": 0}, "on_each_pair's_order": {"agree": 15, "disagree": 0}, "mean_difference": 2.37, "mean_absolute_difference_as_percent_of_the_mean_size": 1.9, "mean_absolute_difference_in_changes_between_members_as_percent_of_their_mean_size": 4.8}}}]}